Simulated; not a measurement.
{"material": "amorphous B₄₅Si₃₂N₂₃ at 2.459 g/cm³", "family": "covalent amorphous films", "design": {"base": "B", "second": "N", "second_percent": 23, "third": "Si", "third_percent": 32, "fourth": null, "fourth_percent": 0, "packing": 92}, "nominal_atomic_percent": {"B": 45.0, "N": 23.0, "Si": 32.0}, "method": "One cell of this glass, which learned potentials quenched from the melt and DFT then relaxed. One cell's values scatter about the glass's. Springs hindered gas molecules from forming while it was hot, and where there is Si they also hinder any O from bonding to C or H. The density is an input. So fast a quench leaves far more dangling bonds than a real film has, and the composition may really crystallise or unmix. VASP then calculated the cells in r²SCAN+rVV10 at one k-point, without spin. A cell counts as relaxed if no force is over 0.15 eV/Å. A learned potential proposes how the ions follow a strain or a field, and directions in which it slides are pinned. That can leave one cell's modulus a fifth too high. The moduli are Voigt's averages, an upper bound. Neighbours are counted within 0.4 Å of the sum of their covalent radii but not across four-membered rings, and their means are over the atoms other than hydrogen. The mean bond length averages each kind of bond's median, and leaves out bonds to hydrogen. The formation energy is from the elements' crystals and molecules, whose runs had their own cutoff and k-meshes, with no correction. The electrons' responses are plain r²SCAN's. The spectrum is of independent electrons on a finer mesh, with the empty bands raised by HSE06's shift. The index is at 633 nm, from ε∞ in a finite field, with that spectrum's dispersion. A defect's absorption can pull a cell's index below √ε∞.", "check_against_measurements": {"summary": "Against measurements on deposited films, at their measured densities, this method's mean error, and its root-mean-square error in a change, were: Young's modulus 15% high and 31% (9 cases, and 4 with no value); index 31% high and 76% (10 cases, and 7 with no value); dielectric constant κ 4% low and 23% (13 cases, and 1 with no value). Over amorphous materials of all sorts, they were 1% high and 2% for 50 bond lengths, and 1% high and 13% for 53 coordination numbers. The index did no better than predicting no change. No formation energy or thermal conductivity was compared.", "properties": {"Young's modulus": {"bar": "missed, with an error in a change of 31%, against a bar of 22% and 143% for predicting no change", "least_change_taken_as_resolved": "37%"}, "dielectric constant κ": {"bar": "missed, with an error in a change of 23%, against a bar of 15% and 40% for predicting no change", "least_change_taken_as_resolved": "27%"}, "mean bond length": {"bar": "missed, with an error in a change of 2.7% among films, against a bar of 2% and 22% for predicting no change", "least_change_taken_as_resolved": "4%"}, "mean coordination number": {"bar": "missed, with an error in a change of 13% (15% among films), against a bar of 10% and 69% for predicting no change", "least_change_taken_as_resolved": "17%"}}, "failed": {"refractive index": "an error in a change of 76%, against a bar of 3.5% and 18% for predicting no change"}}, "caution": "Some of these results are doubtful; see the notes after them.", "atoms_in_the_cell": {"B": 45, "N": 23, "Si": 32}, "density_g_per_cm3": 2.459, "youngs_modulus_gpa": 194.115, "mean_coordination": 4.26, "mean_bond_length_angstrom": 1.862, "formation_energy_ev_per_atom": -0.229, "pressure_gpa": 1.204, "bulk_modulus_gpa": 120.459, "shear_modulus_gpa": 78.817, "failures": [], "structure_from_the_learned_potential": {"cubic_cell_side_angstrom": 10.486, "positions_angstrom": {"B": [[6.412, 4.039, 2.974], [9.984, 6.948, 3.672], [2.681, 7.524, 9.842], [5.078, 5.116, 3.339], [6.671, 5.81, 2.892], [5.202, 7.684, 9.965], [7.688, 0.048, 4.245], [7.688, 7.722, 9.537], [8.008, 1.077, 6.471], [1.526, 2.062, 5.119], [6.663, 0.536, 5.524], [4.116, 5.492, 9.396], [3.316, 0.879, 4.209], [2.426, 3.266, 4.352], [7.892, 4.446, 3.797], [6.896, 3.322, 4.673], [1.722, 0.458, 4.626], [7.718, 4.793, 2.074], [2.696, 4.919, 4.84], [6.498, 9.86, 9.386], [7.614, 1.787, 4.835], [5.005, 1.345, 8.512], [4.437, 5.233, 5.012], [9.347, 4.255, 2.841], [0.096, 5.408, 3.197], [2.463, 1.193, 8.629], [10.137, 5.105, 0.51], [6.508, 5.608, 9.814], [5.713, 3.574, 8.962], [5.246, 3.663, 4.546], [0.513, 9.816, 4.171], [4.912, 3.14, 2.815], [0.159, 7.011, 2.058], [9.87, 3.454, 6.008], [7.753, 9.785, 5.767], [8.883, 4.155, 1.157], [0.137, 1.177, 4.256], [10.047, 8.604, 3.258], [8.37, 6.56, 6.27], [3.768, 3.668, 5.484], [10.399, 1.265, 8.98], [3.576, 5.882, 3.583], [9.326, 1.932, 5.368], [3.971, 2.492, 4.133], [9.003, 9.813, 9.53]], "N": [[7.631, 6.304, 9.241], [1.397, 8.229, 9.883], [5.236, 0.061, 9.166], [3.908, 8.304, 10.129], [6.133, 2.269, 8.483], [7.755, 0.027, 9.231], [6.444, 8.451, 9.765], [1.103, 1.612, 8.27], [8.977, 8.374, 9.545], [3.672, 1.776, 8.086], [0.24, 6.318, 8.382], [6.576, 4.182, 9.922], [1.738, 9.997, 1.505], [4.493, 0.114, 1.447], [4.471, 4.265, 8.666], [10.239, 6.537, 0.72], [2.594, 0.249, 9.694], [2.792, 6.096, 9.461], [0.542, 4.328, 10.177], [5.239, 6.248, 9.949], [1.928, 4.059, 7.702], [10.287, 10.486, 9.687], [9.263, 2.239, 9.074]], "Si": [[7.785, 1.573, 8.386], [6.979, 7.955, 5.608], [0.927, 2.797, 6.969], [9.616, 10.392, 5.691], [7.098, 3.318, 0.782], [1.278, 9.877, 10.32], [4.04, 10.023, 10.242], [3.516, 3.438, 7.46], [9.846, 2.294, 2.446], [1.423, 8.595, 2.474], [0.823, 7.764, 5.024], [8.296, 9.317, 2.61], [1.421, 5.139, 8.893], [0.689, 4.97, 5.205], [1.367, 9.706, 6.218], [4.815, 10.437, 5.148], [2.871, 0.629, 2.217], [1.989, 4.904, 2.882], [4.763, 9.371, 3.01], [7.069, 6.007, 7.557], [9.924, 2.99, 10.476], [8.249, 6.384, 4.312], [3.137, 7.803, 3.815], [5.115, 6.692, 6.319], [10.258, 6.529, 6.731], [2.973, 2.961, 2.247], [3.685, 8.57, 6.034], [5.763, 1.62, 1.736], [10.394, 7.379, 9.703], [6.598, 7.844, 3.075], [8.115, 4.386, 5.981], [7.86, 1.056, 2.514]]}}, "structure_relaxed_by_dft": {"cubic_cell_side_angstrom": 10.486, "positions_angstrom": {"B": [[6.384, 4.072, 2.996], [9.956, 6.952, 3.616], [2.713, 7.548, 9.841], [5.015, 5.09, 3.321], [6.628, 5.84, 2.929], [5.219, 7.699, 9.96], [7.639, 0.112, 4.257], [7.711, 7.737, 9.517], [8.035, 1.1, 6.488], [1.501, 2.019, 5.108], [6.651, 0.567, 5.602], [4.143, 5.515, 9.385], [3.415, 0.722, 4.169], [2.432, 3.17, 4.313], [7.874, 4.424, 3.861], [6.86, 3.337, 4.713], [1.748, 0.389, 4.608], [7.668, 4.789, 2.106], [2.653, 4.826, 4.854], [6.525, 9.847, 9.304], [7.563, 1.799, 4.878], [5.03, 1.338, 8.435], [4.404, 5.172, 4.993], [9.299, 4.241, 2.925], [0.079, 5.378, 3.225], [2.463, 1.183, 8.549], [10.181, 5.131, 0.532], [6.524, 5.629, 9.832], [5.715, 3.581, 8.96], [5.228, 3.623, 4.561], [0.488, 9.809, 4.088], [4.909, 3.148, 2.766], [0.12, 7.109, 2.049], [9.835, 3.428, 5.982], [7.725, 9.783, 5.762], [8.911, 4.246, 1.216], [0.125, 1.096, 4.247], [10.013, 8.595, 3.114], [8.445, 6.604, 6.268], [3.747, 3.599, 5.466], [10.415, 1.268, 8.981], [3.522, 5.832, 3.579], [9.338, 1.874, 5.393], [3.98, 2.425, 4.081], [9.026, 9.833, 9.546]], "N": [[7.636, 6.31, 9.207], [1.421, 8.235, 9.896], [5.27, 10.484, 8.948], [3.937, 8.343, 10.114], [6.138, 2.279, 8.492], [7.784, 0.037, 9.218], [6.469, 8.455, 9.754], [1.09, 1.61, 8.233], [9.003, 8.387, 9.532], [3.684, 1.791, 8.041], [0.256, 6.315, 8.398], [6.59, 4.2, 9.9], [1.875, 10.046, 1.464], [4.538, 0.471, 1.098], [4.48, 4.279, 8.647], [10.271, 6.56, 0.727], [2.603, 0.194, 9.542], [2.817, 6.117, 9.442], [0.558, 4.333, 10.185], [5.253, 6.259, 9.971], [1.92, 4.044, 7.696], [10.31, 0.019, 9.725], [9.284, 2.257, 9.106]], "Si": [[7.801, 1.595, 8.404], [6.983, 7.929, 5.679], [0.907, 2.783, 6.935], [9.616, 10.354, 5.718], [7.17, 3.358, 0.756], [1.33, 9.889, 10.298], [4.096, 10.086, 10.11], [3.524, 3.446, 7.446], [9.832, 2.292, 2.448], [1.445, 8.707, 2.451], [0.779, 7.748, 4.983], [8.214, 9.333, 2.6], [1.448, 5.133, 8.906], [0.681, 4.905, 5.226], [1.287, 9.651, 6.223], [4.737, 0.113, 5.579], [3.085, 0.646, 2.13], [1.949, 4.865, 2.87], [4.572, 9.245, 3.698], [7.127, 6.039, 7.534], [9.895, 3.033, 0.049], [8.221, 6.417, 4.289], [2.914, 7.649, 3.922], [5.137, 6.596, 6.349], [10.315, 6.518, 6.753], [2.984, 2.97, 2.217], [3.792, 8.565, 6.1], [5.759, 1.66, 1.629], [10.417, 7.394, 9.709], [6.528, 7.861, 3.226], [8.085, 4.379, 6.018], [7.824, 1.048, 2.458]]}}, "notes_on_the_results": {"known_limit": "A later test found that the cells of amorphous B₄₅Si₃₂N₂₃ at 2.459 g/cm³ (a packing of 92) have partly unmixed. On average, N is 44% of the atoms in a cell's richer half and 2% in the other, where a random mix would give about 30% and 16%. The means over the cells may therefore depend on their size, and needn't be a uniform film's. "}, "run_times": ["melt and quenches on learned NEPs in LAMMPS, and an anneal on PET-MAD-S 1.6, 6 runs (100 atoms): 3,768 to 6,549 s each on 4 vCPUs (AMD EPYC).", "r²SCAN+rVV10 relaxation in VASP, 6 runs (100 atoms): 401 to 1,263 s each on 16 vCPUs (AMD EPYC, Intel Xeon).", "r²SCAN response to a field in VASP, 4 runs (100 atoms): 969 to 2,543 s each on 16 vCPUs (AMD EPYC, Intel Xeon).", "r²SCAN+rVV10 force constants in VASP, 4 runs (100 atoms): 301 to 694 s each on 16 vCPUs (AMD EPYC, Intel Xeon).", "r²SCAN+rVV10 elastic constants in VASP, 6 runs (100 atoms): 505 to 1,773 s each on 16 vCPUs (AMD EPYC, Intel Xeon).", "HSE06 levels in VASP, 4 runs (100 atoms): 54 to 96 s each on 16 vCPUs (AMD EPYC, Intel Xeon).", "r²SCAN optical spectrum in VASP, 4 runs (100 atoms): 251 to 494 s each on 16 vCPUs (AMD EPYC, Intel Xeon)."]}